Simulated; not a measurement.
{"formula": "Mg2Fe3Ge", "space_group": "P6_3/mmc", "property": "Bader charges", "method": {"name": "r²SCAN, with Bader's analysis of the density", "program": "our DFT code", "known_error": "In our tests on over 100 crystals, our DFT code's and VASP's mean charges of an element differed by 0.01 e in the median, and by about 0.3 e at most, in perchlorates, where our DFT code's match a calculation with all the electrons."}, "notes": ["A Bader charge is not an oxidation state: in a salt it's usually smaller, and in an alloy it also counts how the atoms share the space.", "Our own script averages the atoms' charges, and gives any maximum of the density on a bond between two like atoms of a non-metal or metalloid to those atoms.", "Electrons between the atoms, as in an electride, count as an atom's unless the density has a maximum there.", "The remaining notes are on the crystal's structure and ground state.", "r²SCAN puts the magnetic metals Cr, Fe and Co too low in energy beside many of their compounds, so one that has been made can seem unstable, most of all where that element is among its competing phases.", "r²SCAN can give a metal moments that are too large, or that the real one lacks, and can choose the wrong order."], "structure": {"cell": {"a": 5.05, "c": 8.157}, "sites": [["Mg", "4f", "1/3", "2/3", 0.0626], ["Fe", "6h", 0.8344, 0.6688, 0.25], ["Ge", "2a", 0, 0, 0]], "relaxed_in": "r²SCAN", "starting_structure": "a calculated one from the Alexandria database"}, "values": {"mean_charges_e": {"Mg": 1.56, "Fe": -0.64, "Ge": -1.22}, "mean_basin_volumes_Å3": {"Mg": 6.1, "Fe": 18.5, "Ge": 22.4}}, "ground_state": {"method": "r²SCAN", "program": "our DFT code", "energy_above_hull_meV_per_atom": 146, "magnetic_order": "antiferromagnetic"}, "run_times": {"this_property": ["Our DFT code, r²SCAN single point with Bader charges (12 atoms, 600 k-points, spin-polarised): 35 s on 16 vCPUs (AMD EPYC)."]}}